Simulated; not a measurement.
{"title": "H₂O adding across the Si–N back bond (to *NH) of (*N)₂(*NH)SiF, on β-Si₃N₄(0001) with 6.0 NH₂ and 6.0 NH per nm² (strained by +4%)", "sort": "addition across a back bond", "process": "chemical etching, by neutral molecules or atoms in a vacuum, with no ions, light or solvent", "equation": "(*N)₂(*NH)SiF + H₂O(g) → (*N)₂SiF(OH)···*NH₂", "notation": "A star marks an atom that is bound to the rest of the solid, a dot a dangling bond, and (g) one molecule or atom in the gas.", "surface": "β-Si₃N₄(0001) with 6.0 NH₂ and 6.0 NH per nm². The slab was stretched by 4% along both directions of its plane, and its held atoms kept their heights. On the reacting Si atom, F took the place of NH₂.", "molecules": ["H₂O, water"], "series": [{"series": "A molecule breaks one of a surface atom's bonds (the proton's relay: none; the surface: β-Si₃N₄(0001) with 6.0 NH₂ and 6.0 NH per nm²; the site: 1; the bond: to *NH (a back bond); the atom's end groups: F; the atom's bonds to the solid: 3; the strain, in %: 4)", "what_changes": "the etchant", "here": "H₂O"}, {"series": "A molecule breaks one of a surface atom's bonds (the etchant: H₂O; the proton's relay: none; the surface: β-Si₃N₄(0001) with 6.0 NH₂ and 6.0 NH per nm²; the site: 1; the bond: to *NH (a back bond); the atom's end groups: F; the atom's bonds to the solid: 3)", "what_changes": "the strain, in %", "here": "4"}], "method": {"slab": "The slab was cut from the bulk crystal, with five atomic planes. Its lowest layers are held at the bulk's places, and their cut bonds are capped with H. Its top was annealed with the learned potential PET-MAD-S 1.6, and r²SCAN+rVV10 then chose among several forms. For this record DFT relaxed all but the 60 held atoms of the slab's 157 (Si₄₅N₆₈H₄₃F), in a periodic cell of 13.68 by 13.68 Å at 120° (1.62 nm²) that is 25 Å high. The cell's sides and the held atoms' places were set beforehand, with our DFT code, another plane-wave PAW code.", "dft": "Plane-wave PAW DFT in VASP 6.6.1, with a cutoff of 500 eV, the Γ point alone, Gaussian smearing of 0.01 eV and a dipole correction. Each gas is one molecule in a box, at the same cutoff. The PAW datasets are VASP's F_GW_new, H_GW, N_GW_new, O_GW_new and Si, whose projectors are applied in real space on slabs. Structures were converged on r²SCAN+rVV10's own forces, to 0.03 eV/Å unless a doubt says otherwise, by our optimiser, in which a learned potential only chooses the next point. Each energy is then a single point from a fresh start, with its total moment held at a whole number. Where a closed shell on a slab had orbitals that polarise easily, or a narrow gap, a start with opposed moments was tried too, and a triplet if that won, if the gap was narrow or, in r²SCAN+rVV10, if one atom had filled and empty levels close together. A molecule with a small gap was tried at other total moments. Other methods began from r²SCAN+rVV10's moments, and on a slab kept an open shell's total. The lowest state is given, and that search can miss a lower one. The values in HSE06-D3(BJ), rev-vdW-DF2 and RPBE are such single points on r²SCAN+rVV10's structures, and not those methods' own minima or saddles. RPBE has no dispersion term, so can put a state that dispersion binds, as it does a large adsorbed molecule, far too high. Short launches in RPBE start each run, seed its spins, and print the charges of r²SCAN+rVV10's orbitals, which they then hold still. Their energies and forces, of which VASP can warn, aren't used. HSE06's exact exchange is on VASP's coarser grid (PRECFOCK = Fast), which by an estimate puts about 1% of such cases off by 0.02 to 0.05 eV, or over 10% of a small value.", "search": "Paths were searched with the potential PET-MAD (PET-MAD-S 1.6, learned from r²SCAN without spin), with D3(BJ) added. From 1 choice of reacting atoms it relaxed 179 poses with the bonds half made, tried to climb from 26 of them to saddles, and drove the bonds from 16 other starts, and found 42 paths, repeats included. 4 of the lowest paths were then tried in DFT. The record gives one that runs downhill from the gas if there is one, and otherwise the lowest, preferring those without side reactions. Each saddle has a negative curvature in DFT, and was followed down on both sides. A lower path, or another reaction altogether, may exist. Any barrier between the gas and the path's start wasn't searched for in DFT. Beside those counts, a second search from 39 new starts, with another learned potential, offered DFT one further path. The path that is given came from it. The lowest product was also sought by a second search, from new starts.", "clusters": "A value “on a cluster” is the slab's in HSE06-D3(BJ), plus the named method's less HSE06-D3(BJ)'s on H10FN3OSi2, which is cut from each structure around the reacting atoms, with H on its 7 cut bonds. A gas is its own cluster. Those runs are PySCF's, all-electron and scalar-relativistic (X2C), with density fitting and no counterpoise correction. The functionals are in x2c-TZVPPall with added diffuse functions, and the VV10 and rVV10 terms are evaluated on densities that were converged without them. CCSD(T) is on restricted Hartree–Fock orbitals in x2c-TZVPPall, with a frozen core, and without the empty natural orbitals that MP2 and HSE06 hardly fill. MP2 adds those orbitals and the step to x2c-QZVPPall with diffuse functions, without extrapolating. Whatever the cluster leaves out, such as most of a molecule's binding by dispersion, stays the hybrid's. As a test of the cut, the change from r²SCAN+rVV10 to HSE06-D3(BJ) in the barrier differs by 0.02 eV between cluster and slab, or 1% of that value. In six steps of deposition, ωB97M-V's values on a cluster lay a mean 0.07 eV (6%) from its values on the whole slab in our DFT code, mostly binding more, and 0.19 eV (25%) for one adsorption.", "zero_point_terms": "They are harmonic, from the vibrations of 10 atoms at and around the reacting bonds, with all the others held. DFT's are from central differences of 0.03 Å, which soften the turning of an X–H, so that a free H₂'s or HF's reads up to about 200i cm⁻¹. "}, "known_errors": ["Where 17 saddles from the same search were set against experiments, mostly for small molecules on silicon and metals, r²SCAN+rVV10's energy from the gas was off by 0.38 eV on average (70% of their mean size), and too low in 16. Against seven measured activation energies of eliminations from silanes, halodisilanes and germanes in the gas, r²SCAN+rVV10 with zero-point terms was off by 0.18 eV on average (8%), and missed our mark on the changes between like reactions (0.28 eV off, or about 100% of their mean size). On those molecules ωB97M-V (7%) and CCSD(T) (5%) met our marks. The highest step of one atom's removal didn't predict the measured activation energies of eight whole etches of Si and SiO₂, and missed our mark. Three of those, all by halogens or their atoms, had a stage for which no path to a stable product was found, and the other five were off by 0.8 eV on average (about 80%). These checks, and any counts of repeated searches, are from calculations in our DFT code, another code. The quickest 26 of 28 steps that were searched afresh in both codes had the same sort of outcome, though in one a search found only a part of the path. Their r²SCAN+rVV10 barriers and other energies differed by a mean 0.018 eV (under 2%), and by at most 0.05 eV but for two reaction energies (0.13 and 0.28 eV), whose searches probably found different products. The other 2 weren't compared.", "In a random 44 steps with a whole barrier, a harder search from another seed moved that by a mean 0.04 eV (3%), and lowered no highest saddle by over 0.05 eV, but in two it found only a barrier 0.3 or 0.5 eV (5 or 48%) higher. Of eight with a partial or stray path, it lowered one by 1.05 eV (75% of those barriers' mean). Of 11 with no barrier, it gave a saddle in one. ", "Energies are electronic ones, extrapolated to no smearing, with no zero-point, thermal or entropy terms and no spin–orbit coupling. They hold for this slab and coverage, and the slab's size wasn't varied for this case."], "doubts": ["The crystal's own narrow channels run straight through the slab, to its held back."], "reacting_bonds": {"mechanism_searched": "The reacting Si atom gains OH, and its N gains H. The learned potential found no product in which those two stay apart, so they may keep a dative bond (···).", "site_and_mechanism": "directly", "bonds_to_form": ["Si85–O158", "N99–H159"], "bonds_to_break": ["O158–H159"], "bonds_free_to_break_or_stay": ["Si85–N99"]}, "outcome": "One saddle was found on the path.", "values": [{"quantity": "barrier", "definition": "The energy of the saddle less that of the adsorbed complex. The path itself starts 0.06 eV above the latter, and no barrier between those two was calculated.", "eV": {"r²SCAN+rVV10": 1.46, "CCSD(T) on a cluster": 1.7, "HSE06-D3(BJ)": 1.56, "rev-vdW-DF2": 1.43, "RPBE": 1.89, "ωB97M-V on a cluster": 1.63}, "agreement": "The slab's 3 methods with dispersion span 0.13 eV, or 9% of r²SCAN+rVV10's value.", "zero_point_term_to_add_eV": {"r²SCAN+rVV10": -0.06}}, {"quantity": "saddle's energy from the gas", "definition": "The energy of the saddle less that of the reactants apart. It's negative where the saddle lies below the gas's level.", "eV": {"r²SCAN+rVV10": 1.02, "CCSD(T) on a cluster": 1.31, "HSE06-D3(BJ)": 1.15, "rev-vdW-DF2": 1.02, "RPBE": 1.74, "ωB97M-V on a cluster": 1.22}, "agreement": "The slab's 3 methods with dispersion agree on the sign, and span 0.13 eV, or 13% of r²SCAN+rVV10's value. RPBE, without dispersion, has the same sign as r²SCAN+rVV10.", "zero_point_term_to_add_eV": {"r²SCAN+rVV10": 0.01}}, {"quantity": "reverse barrier", "definition": "The energy of the saddle less that of the path's end.", "eV": {"r²SCAN+rVV10": 0.61, "CCSD(T) on a cluster": 0.73, "HSE06-D3(BJ)": 0.61, "rev-vdW-DF2": 0.56, "RPBE": 0.66, "ωB97M-V on a cluster": 0.7}, "agreement": "The slab's 3 methods with dispersion span 0.05 eV, or 8% of r²SCAN+rVV10's value.", "zero_point_term_to_add_eV": {"r²SCAN+rVV10": -0.15}}, {"quantity": "adsorption energy", "definition": "The energy of the adsorbed complex less that of the reactants apart. It's negative where the gas binds, before it reacts. Only places near the reacting sites were searched.", "eV": {"r²SCAN+rVV10": -0.44, "CCSD(T) on a cluster": -0.39, "HSE06-D3(BJ)": -0.4, "rev-vdW-DF2": -0.4, "RPBE": -0.15, "ωB97M-V on a cluster": -0.4}, "agreement": "The slab's 3 methods with dispersion agree on the sign, and span 0.04 eV, or 9% of r²SCAN+rVV10's value. RPBE, without dispersion, has the same sign as r²SCAN+rVV10.", "zero_point_term_to_add_eV": {"r²SCAN+rVV10": 0.06}}, {"quantity": "reaction energy", "definition": "The energy of the path's end less that of the reactants apart. It's negative where the step releases energy. The product is the minimum in which this path ends, and may not be the lowest.", "eV": {"r²SCAN+rVV10": 0.41, "CCSD(T) on a cluster": 0.58, "HSE06-D3(BJ)": 0.54, "rev-vdW-DF2": 0.47, "RPBE": 1.08, "ωB97M-V on a cluster": 0.52}, "agreement": "The slab's 3 methods with dispersion agree on the sign, and span 0.13 eV, or 32% of r²SCAN+rVV10's value. RPBE, without dispersion, has the same sign as r²SCAN+rVV10.", "zero_point_term_to_add_eV": {"r²SCAN+rVV10": 0.15}}], "rate_constants": {"about": "log₁₀ of rates in s⁻¹ over one saddle at one site, by harmonic transition-state theory. Each takes its method's energies, and r²SCAN+rVV10's quantum vibrations of the atoms that the zero-point terms cover, with those under 50 cm⁻¹ raised to that. The spread is that of the methods with dispersion. It isn't the whole error, since tunnelling, other paths, anharmonic motion and the other atoms' entropy are left out. None is given where a barrier is too low for the theory, or from a molecule that the method binds by under 3kT. They haven't been checked against measurements, and aren't rates of growth or etching.", "tables": [{"of": "From the gas over the saddle. It's for a free site and an ideal gas at 1 Torr, and holds while adsorbed molecules mostly desorb again. None is given where they would mostly fill the site.", "rates": [{"celsius": 25, "log10_per_second": {"r²SCAN+rVV10": -15.1, "CCSD(T) on a cluster": -20.2, "HSE06-D3(BJ)": -17.4, "rev-vdW-DF2": -15.2, "RPBE": -27.4, "ωB97M-V on a cluster": -18.6}, "spread_in_decades": 5.1}, {"celsius": 250, "log10_per_second": {"r²SCAN+rVV10": -8.0, "CCSD(T) on a cluster": -10.9, "HSE06-D3(BJ)": -9.3, "rev-vdW-DF2": -8.0, "RPBE": -15.0, "ωB97M-V on a cluster": -10.0}, "spread_in_decades": 2.9}, {"celsius": 600, "log10_per_second": {"r²SCAN+rVV10": -4.1, "CCSD(T) on a cluster": -5.8, "HSE06-D3(BJ)": -4.9, "rev-vdW-DF2": -4.1, "RPBE": -8.3, "ωB97M-V on a cluster": -5.3}, "spread_in_decades": 1.7}]}, {"of": "From the adsorbed complex over the saddle. The molecule can desorb instead, so this doesn't rank gases by how readily they react.", "rates": [{"celsius": 25, "log10_per_second": {"r²SCAN+rVV10": -12.5, "CCSD(T) on a cluster": -16.6, "HSE06-D3(BJ)": -14.1, "rev-vdW-DF2": -11.9, "RPBE": -19.8, "ωB97M-V on a cluster": -15.3}, "spread_in_decades": 4.7}, {"celsius": 250, "log10_per_second": {"r²SCAN+rVV10": -2.7, "CCSD(T) on a cluster": -5.0, "HSE06-D3(BJ)": -3.6, "rev-vdW-DF2": -2.3, "RPBE": null, "ωB97M-V on a cluster": -4.3}, "spread_in_decades": 2.7}, {"celsius": 600, "log10_per_second": {"r²SCAN+rVV10": 2.5, "CCSD(T) on a cluster": 1.1, "HSE06-D3(BJ)": 2.0, "rev-vdW-DF2": 2.7, "RPBE": null, "ωB97M-V on a cluster": 1.6}, "spread_in_decades": 1.6}]}, {"of": "Backwards from the path's end over the saddle.", "rates": [{"celsius": 25, "log10_per_second": {"r²SCAN+rVV10": 4.8, "CCSD(T) on a cluster": 2.6, "HSE06-D3(BJ)": 4.7, "rev-vdW-DF2": 5.6, "RPBE": 3.9, "ωB97M-V on a cluster": 3.2}, "spread_in_decades": 3.0}, {"celsius": 250, "log10_per_second": {"r²SCAN+rVV10": 8.2, "CCSD(T) on a cluster": 6.9, "HSE06-D3(BJ)": 8.2, "rev-vdW-DF2": 8.7, "RPBE": 7.7, "ωB97M-V on a cluster": 7.3}, "spread_in_decades": 1.8}, {"celsius": 600, "log10_per_second": {"r²SCAN+rVV10": 10.0, "CCSD(T) on a cluster": 9.3, "HSE06-D3(BJ)": 10.0, "rev-vdW-DF2": 10.3, "RPBE": 9.7, "ωB97M-V on a cluster": 9.5}, "spread_in_decades": 1.0}]}]}, "notes": ["A separate search over sites and conformers found no product of this equation alone that lies more than 0.05 eV below this path's."], "states": {"about": "All of these are r²SCAN+rVV10's, unless a key names another method. An atom's number is its place in the cell, and a bonded neighbour is any atom within about 1.3 times the sum of the covalent radii, which at a saddle can be a mere contact. Energies count from the surface before the step, with any arriving gas far away. An imaginary wavenumber is from DFT's curvature along a direction that the optimiser's model gave, so its size is roughly a lower limit. Stiff vibrations are the harmonic ones above 1300 cm⁻¹, of the atoms around the reacting bonds alone. A slab's gap and edges are those of the whole thin slab at its k-points, surface states and underside included, so they aren't the material's own. Where a molecule has no bound empty level, its LUMO is a state of its box. The dipole is the whole cell's, and is positive where its positive end is on top. Bader's charges are from VASP's smooth valence density, in basins that critic2 found, and in tests lay up to 0.23 e from those of our DFT code (about 6% of Si's, and 10% of H's). ", "in_order": [{"state": "the surface before the step", "is": "a minimum", "lengths_Å": {"Si85–N99": 1.72}, "stiff_vibrations_per_cm": [3371], "bonded_neighbours_Å": {"Si85": "F157 1.61, N99 1.72, N79 1.73, N94 1.74", "N99": "H132 1.02, Si85 1.72, Si72 1.74"}, "bader_charges_e": {"Si85": 3.12, "N99": -2.0}, "gap_eV": {"r²SCAN+rVV10": 3.98, "HSE06-D3(BJ)": 4.41}, "band_edges_from_the_vacuum_eV": {"r²SCAN+rVV10": {"highest_filled": -4.52, "lowest_empty": -0.54}, "HSE06-D3(BJ)": {"highest_filled": -5.15, "lowest_empty": -0.74}}, "dipole_e_Å": 0.66, "angles_deg": {"Si85–N99–Si72": 129}}, {"state": "the arriving gas", "is": "a molecule of H₂O", "lengths_Å": {"O158–H159": 0.96}, "stiff_vibrations_per_cm": [1629, 3778, 3882], "bonded_neighbours_Å": {"O158": "H159 0.96, H160 0.96", "H159": "O158 0.96"}, "bader_charges_e": {"O158": -1.25, "H159": 0.62}, "homo_lumo_gap_eV": {"r²SCAN+rVV10": 7.19, "HSE06-D3(BJ)": 7.95}}, {"state": "the adsorbed complex", "is": "a minimum off the path, the lowest that was found with the gas whole, which may lie at another site", "energy_eV": -0.44, "lengths_Å": {"O158–H159": 0.97, "H159–F157": 2.01, "O158–H145": 2.24}, "stiff_vibrations_per_cm": [1616, 3352, 3679, 3839], "bonded_neighbours_Å": {"H145": "N139 1.01", "F157": "Si85 1.62", "O158": "H160 0.96, H159 0.97", "H159": "O158 0.97"}, "bader_charges_e": {"H145": 0.49, "F157": -0.87, "O158": -1.3, "H159": 0.66, "sum over the atoms from the gas": 0.0}, "gap_eV": {"r²SCAN+rVV10": 3.86, "HSE06-D3(BJ)": 4.36}, "dipole_e_Å": 0.71}, {"state": "the path's start", "is": "a minimum", "energy_eV": -0.38, "lengths_Å": {"Si85–O158": 4.12, "N99–H159": 3.47, "O158–H159": 0.98, "Si85–N99": 1.73}}, {"state": "the saddle", "is": "a saddle", "energy_eV": 1.02, "lengths_Å": {"Si85–O158": 1.91, "N99–H159": 1.31, "O158–H159": 1.16, "Si85–N99": 1.9}, "angles_deg": {"H159–O158–Si85": 76, "N99–Si85–O158": 73, "O158–H159–N99": 134, "Si85–N99–H159": 74}, "imaginary_wavenumber_per_cm": 985, "stiff_vibrations_per_cm": [1486, 1881, 3238, 3334], "bonded_neighbours_Å": {"Si85": "F157 1.67, N79 1.77, N94 1.79, N99 1.90, O158 1.91", "N99": "H132 1.02, H159 1.31, Si72 1.74, Si85 1.90", "O158": "H160 0.99, H159 1.16, Si85 1.91", "H159": "O158 1.16, N99 1.31"}, "bader_charges_e": {"Si85": 3.13, "N99": -1.91, "O158": -1.41, "H159": 0.58, "sum over the atoms from the gas": -0.17}, "gap_eV": {"r²SCAN+rVV10": 4.01, "HSE06-D3(BJ)": 4.45}, "dipole_e_Å": 0.6}, {"state": "the path's end", "is": "a minimum", "energy_eV": 0.41, "lengths_Å": {"Si85–O158": 1.73, "N99–H159": 1.02, "O158–H159": 1.9, "Si85–N99": 2.01}, "stiff_vibrations_per_cm": [1608, 3150, 3412, 3807], "bonded_neighbours_Å": {"Si85": "F157 1.71, O158 1.73, N94 1.79, N79 1.80, N99 2.01", "N99": "H159 1.02, H132 1.04, Si72 1.76, Si85 2.01", "O158": "H160 0.96, Si85 1.73", "H159": "N99 1.02"}, "bader_charges_e": {"Si85": 3.13, "N99": -1.77, "O158": -1.45, "H159": 0.49, "sum over the atoms from the gas": -0.31}, "gap_eV": {"r²SCAN+rVV10": 3.86, "HSE06-D3(BJ)": 4.31}, "dipole_e_Å": 0.73}]}, "structures": {"about": "Positions in Å of the reacting groups and the atoms that hold them, with the vacuum along +z. The minima and saddles are r²SCAN+rVV10's. The slab is periodic in its plane, so two bonded atoms may be printed a cell apart.", "the path's start": "Si72 -1.23 2.51 11.52; N79 2.05 1.44 11.50; Si85 1.58 2.37 12.88; N94 2.28 3.95 13.06; N99 -0.14 2.55 12.88; H132 -0.39 3.32 13.51; F157 2.03 1.54 14.19; O158 -0.05 -0.07 15.78; H159 -0.87 0.22 15.34; H160 0.65 0.33 15.24", "the saddle": "Si72 -1.26 2.54 11.49; N79 2.04 1.40 11.54; Si85 1.67 2.21 13.07; N94 2.26 3.90 13.08; N99 -0.17 2.62 12.85; H132 -0.47 3.34 13.51; F157 2.82 1.70 14.16; O158 0.68 0.85 13.99; H159 -0.14 1.45 13.42; H160 1.05 -0.01 13.69", "the path's end": "Si72 -1.30 2.54 11.44; N79 1.99 1.40 11.57; Si85 1.70 2.17 13.17; N94 2.30 3.86 13.12; N99 -0.23 2.64 12.84; H132 -0.36 3.55 13.31; F157 3.05 1.40 13.88; O158 0.89 1.58 14.57; H159 -0.64 2.02 13.54; H160 1.52 1.10 15.11"}, "run_times": ["search for the lowest product with the learned potential PET-MAD and D3(BJ), 2 runs (160 atoms): 541 to 840 s each on 16 vCPUs (AMD EPYC).", "search for the step's paths with the learned potential PET-MAD and D3(BJ) (160 atoms): 3,271 s on 16 vCPUs (AMD EPYC).", "starts for a second search with the learned potential PET-MAD and D3(BJ) (160 atoms): 518 s on 8 vCPUs (AMD EPYC).", "searches for saddles and their ends with a learned potential, and not DFT (160 atoms): 49 s on one shared H100.", "single points on a second search's paths with the learned potential PET-MAD and D3(BJ) (160 atoms): 83 s on 4 vCPUs (AMD EPYC).", "first guesses at the step's saddles with the learned potential PET-MAD and D3(BJ) (160 atoms): 633 s on 16 vCPUs (AMD EPYC).", "relaxations with a learned potential, and not DFT (160 atoms): 35 s on one shared H100.", "checks of the proposed structures with the learned potential PET-MAD and D3(BJ) (160 atoms): 56 s on 8 vCPUs (AMD EPYC).", "single points of a molecule or a capped cluster in HSE06-D3(BJ), ωB97M-V, r²SCAN+rVV10, in a triple-zeta basis, in PySCF, 5 runs (3 to 17 atoms): 12 to 105 s each on 8 vCPUs (AMD EPYC, Intel Xeon).", "CCSD(T) of a molecule or a capped cluster in a triple-zeta basis, with MP2 in a quadruple-zeta one, in PySCF, 2 runs (3 to 14 atoms): 6 to 153 s each on 8 vCPUs (AMD EPYC).", "CCSD(T) of a molecule or a capped cluster in a triple-zeta basis, with MP2 in a quadruple-zeta one, in PySCF, 3 runs (17 atoms): 188 to 243 s each on 16 vCPUs (AMD EPYC, Intel Xeon)."]}